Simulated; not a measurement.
{"formula": "Sr2Pt3Al4Ge", "space_group": "P-4m2", "property": "Bader charges", "method": {"name": "r²SCAN, with Bader's analysis of the density", "program": "our DFT code", "known_error": "In our tests on over 100 crystals, our DFT code's and VASP's mean charges of an element differed by 0.01 e in the median, and by about 0.3 e at most, in perchlorates, where our DFT code's match a calculation with all the electrons."}, "notes": ["Sites are numbered by element in the order of the structure's list, and are given only where an element's atoms differ by 0.05 e or more.", "A Bader charge is not an oxidation state: in a salt it's usually smaller, and in an alloy it also counts how the atoms share the space.", "Our own script averages the atoms' charges, and gives any maximum of the density on a bond between two like atoms of a non-metal or metalloid to those atoms.", "Electrons between the atoms, as in an electride, count as an atom's unless the density has a maximum there.", "The values leave out spin–orbit coupling."], "structure": {"cell": {"a": 4.381, "c": 10.419}, "sites": [["Sr", "2g", 0, 0.5, 0.2464], ["Pt", "1a", 0, 0, 0], ["Pt", "2g", 0, 0.5, 0.6248], ["Al", "1c", 0.5, 0.5, 0.5], ["Al", "1d", 0, 0, 0.5], ["Al", "2g", 0, 0.5, 0.8673], ["Ge", "1b", 0.5, 0.5, 0]], "relaxed_in": "r²SCAN", "starting_structure": "a calculated one from the Alexandria database"}, "values": {"mean_charges_e": {"Sr": 1.4, "Pt": -2.79, "Al": 1.72, "Ge": -1.29}, "charges_of_unlike_sites_e": {"Pt1": -2.16, "Pt2": -3.11, "Al1": 1.77, "Al2": 1.77, "Al3": 1.66}, "mean_basin_volumes_Å3": {"Sr": 17.9, "Pt": 34.8, "Al": 8.5, "Ge": 25.8}}, "ground_state": {"method": "r²SCAN", "program": "our DFT code", "energy_above_hull_meV_per_atom": 87, "magnetic_order": "none"}, "run_times": {"this_property": ["Our DFT code, r²SCAN single point with Bader charges (10 atoms, 432 k-points): 36 s on 4 vCPUs (AMD EPYC)."]}}